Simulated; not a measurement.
{"formula": "NaEuIrH6", "space_group": "F-43m", "property": "relaxed structure and formation energy", "method": {"name": "r²SCAN", "program": "dft", "known_error": "On compounds other than oxides and halides in our tests, it missed measured formation enthalpies by 0.06 eV per atom and volumes by 1.6% on average. Its competing phases and elements may have used any of our builds. Put on one zero, their energies agreed within 0.13 meV per atom in nine of ten, but about one magnetic run in fifty ended in another state."}, "notes": ["A learned potential took the relaxation's first steps, and DFT finished it. No distortion of lower symmetry was looked for, except any that an order of spins or orbitals brings, so the crystal may be unstable against one.", "The values with spin–orbit coupling rest on a further run, with no atom moved and the spins started along c. All the others leave it out.", "The hull is built from a list of measured and predicted phases of these elements, in the same method. Most of those were relaxed by a learned potential and then loosely by DFT, which in a few left the potential's cell as it was.", "In our tests the cohesive energies of 22 transition metals missed by 0.4 eV per atom on average, and a compound carries its elements' errors in proportion.", "The formation energy leaves out zero-point energy, which matters with so much hydrogen.", "The formation energy is relative to bcc Na, distorted bcc Eu (antiferromagnetic in r²SCAN), fcc Ir and H₂ molecules.", "Our list of phases has no other structure of this formula, so none was compared.", "r²SCAN can make the volume of a compound of divalent Eu 5% too small.", "With spin–orbit coupling a gap in r²SCAN is usually too narrow, so it needn't be nearer the real one than the gap without.", "r²SCAN can choose the wrong magnetic order, or give one to a crystal that really has none."], "structure": {"cell": {"a": 7.366}, "sites": [["Na", "4a", 0, 0, 0], ["Eu", "4b", 0.5, 0.5, 0.5], ["Ir", "4c", 0.25, 0.25, 0.25], ["H", "24g", 0.0227, 0.25, 0.25]], "relaxed_in": "r²SCAN", "before_relaxation": {"source": "a calculated one, made by putting other elements into a structure from the Materials Project or the Crystallography Open Database and relaxing it with the learned potential PET-OMat", "space_group": "F-43m", "cell": {"a": 7.4}, "sites": [["Na", "4a", 0, 0, 0], ["Eu", "4b", 0.5, 0.5, 0.5], ["Ir", "4c", 0.25, 0.25, 0.25], ["H", "24g", 0.0217, 0.25, 0.25]]}}, "values": {"formation_energy_eV_per_atom": -0.638, "energy_above_hull_meV_per_atom": 0, "cohesive_energy_eV_per_atom": 3.35, "band_gap_eV": 0.16, "gap_is_direct": true, "least_direct_gap_eV": 0.16, "density_g_per_cm3": 6.2, "volume_Å3_per_atom": 11.1, "magnetic_order": "ferromagnetic", "kind_of_order_is_decided_in_this_method": true, "net_moment_μB_per_formula_unit": 7.0, "formation_energy_with_spin_orbit_eV_per_atom": -0.636, "band_gap_with_spin_orbit_eV": 0.0, "dimensions_of_bonding": 3, "is_polar": false, "nearest_neighbours_Å": {"Ir–H": 1.67, "Eu–H": 2.61, "Na–H": 2.61}, "neighbours": {"Na": "12 H at 2.61 Å [NaH₁₂ cuboctahedron]", "Eu": "12 H at 2.61 Å and 4 Ir at 3.19 Å [EuH₁₂ cuboctahedron]", "Ir": "6 H at 1.67 Å, 4 Na at 3.19 Å and 4 Eu at 3.19 Å [IrH₆ octahedron]", "H": "1 Ir at 1.67 Å, 2 Na at 2.61 Å and 2 Eu at 2.61 Å"}, "shortest_distances_of_other_pairs_Å": {"Na–Eu": 3.68}, "lowest_mixture_of_other_formulas": [{"formula": "Eu3Ir2H12", "space_group": "P-3m1", "share_of_atoms": 0.63, "formation_energy_eV_per_atom": -0.655, "structure_is_by_analogy": true}, {"formula": "Na3IrH6", "space_group": "Pnma", "share_of_atoms": 0.37, "formation_energy_eV_per_atom": -0.468, "structure_is_from": "the Materials Project"}], "energy_above_that_mixture_meV_per_atom": -52}, "notes_on_the_results": {"notes": ["Through its 12 H, Na shares faces with 6 Eu and 4 Ir, and corners with 12 Na. Through its 12 H, Eu shares faces with 6 Na and 4 Ir, and corners with 12 Eu. Through its 6 H, Ir shares faces with 4 Na and 4 Eu.", "The relaxed crystal is itself among the listed phases, one built by analogy with a form of NaCaIrH₆.", "The band gap is direct, at X. Both edges of the gap belong to the majority spin. r²SCAN puts europium's filled 4f states too high, so the real gap may be much wider than r²SCAN's.", "With spin–orbit coupling it has no gap, as the valence and conduction bands, of both spins together, touch."]}, "run_times": {"relaxation_and_ground_state": ["r²SCAN single point, 7 runs (spin-polarised): from 4 s (9 atoms, 5×5×5 k-mesh) to 25 s (18 atoms, 108 k-points, light settings) on 4 vCPUs, summing to 98 s.", "r²SCAN single point, 4 runs (spin-polarised): from 13 s (18 atoms, 256 k-points) to 36 s (36 atoms, 128 k-points) on 16 vCPUs (Intel Xeon), summing to 97 s.", "r²SCAN relaxation (9 atoms, 6×6×6 k-mesh, spin-polarised, 5 steps): 20 s on 4 vCPUs (Intel Xeon).", "r²SCAN single point with band energies, 3 runs (9 atoms, spin-polarised): from 13 s (5×5×5 k-mesh, bands at 11 k-points) to 23 s (8×8×8 k-mesh, bands at 51 k-points) on 4 vCPUs (Intel Xeon), summing to 56 s.", "r²SCAN+SOC single point with band energies (9 atoms, 5×5×5 k-mesh, bands at 11 k-points): 19 s on 4 vCPUs (Intel Xeon).", "Together these used 39 vCPU-minutes."]}}